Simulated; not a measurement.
{"formula": "Re5Co2P12", "space_group": "Pnnm", "property": "plasma frequency and Fermi velocity", "method": {"name": "r²SCAN", "program": "The DFT code and BoltzTraP2 26.3.1", "known_error": "In our tests on 28 metals, its plasma frequencies missed the measured ones by 13% in the median and were mostly too high, most of all in the magnets Fe and FeSn, at 1.7 and 2.6 times the measured."}, "notes": ["BoltzTraP2 interpolated the bands from 1260 irreducible k-points. The sums over the Fermi surface are at 300 K, without spin–orbit coupling. The plasma frequency is Drude's, unscreened. All electrons are taken to have one mean free path λ, which isn't calculated. Correlations that make electrons heavier are left out."], "structure": {"cell": {"a": 11.861, "b": 14.83, "c": 3.066}, "sites": [["Re", "2a", 0, 0, 0], ["Re", "4g", 0.181, 0.3993, 0], ["Re", "4g", 0.4232, 0.7586, 0], ["Co", "4g", 0.3677, 0.1554, 0], ["P", "4g", 0.078, 0.7609, 0], ["P", "4g", 0.1546, 0.9, 0], ["P", "4g", 0.2121, 0.5638, 0], ["P", "4g", 0.2238, 0.2428, 0], ["P", "4g", 0.4008, 0.5954, 0], ["P", "4g", 0.4727, 0.9258, 0]], "relaxed_in": "r²SCAN", "starting_structure": "a calculated one from the Materials Project"}, "values": {"plasma_frequency_eV": 1.12, "rms_fermi_velocity_1e5_m_per_s": 1.61, "resistivity_times_mean_free_path_1e-16_ohm_m2": 68.2, "lowest_plasma_frequency_eV": 0.86, "highest_plasma_frequency_eV": 1.41, "resistivity_times_mean_free_path_along_best_axis_1e-16_ohm_m2": 42.8, "resistivity_times_mean_free_path_along_worst_axis_1e-16_ohm_m2": 103}, "ground_state": {"method": "r²SCAN", "program": "dft", "energy_above_hull_meV_per_atom": 0, "magnetic_order": "none"}, "notes_on_the_results": {"notes": ["The plasma frequency is 1.41 eV along c, 1.03 along b and 0.86 along a, with a root mean square of 1.12. On their own k-mesh, these sums have 0.26 states per eV and atom at the Fermi level.", "The resistivity times λ is 42.8 × 10⁻¹⁶ Ω m² along c, 91.7 along b and 103 along a, with a harmonic mean of 68.2."]}, "run_times": {"this_property": ["r²SCAN single point with band energies, 11 runs (38 atoms, 96 k-points): from 20 s (bands at 40 k-points) to 3.0 min (bands at 512 k-points) on 16 vCPUs, summing to 15 min.", "BoltzTraP2, band interpolation and Boltzmann transport, 5 runs (38 atoms): from 4 s (9 bands, 86 irreducible k-points) to 9 s (9 bands, 1,260 irreducible k-points) on 4 vCPUs (Intel Xeon), summing to 28 s.", "Together these used 4.0 vCPU-hours."]}}